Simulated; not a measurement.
{"molecule": "Ru(OAc)2", "what": "How bis(acetato)ruthenium ionises, takes up an electron and breaks into ions, in the gas", "formula": "C4H6O4Ru", "ligands": {"OAc": "acetato"}, "about": "Each species is calculated as one molecule in vacuum, in its lowest form found. Molecules are chosen to fill series, and some have never been made.", "series": ["The ions of M(OAc)2, in the gas", "The ions of RuX2, in the gas", "The ions of Ru(OAc)ₙ, in the gas", "Ions by the loss of OAc from M(OAc)2, in the gas", "Ions by the loss of X from RuX2, in the gas", "Ions by the loss of OAc from Ru(OAc)ₙ, in the gas"], "method": {"program": "PySCF 2.15.1, with density fitting. Our own code converges most of its orbitals, by direct minimisation, moves the atoms, and does some of its sums in a faster order.", "structures": "Relaxed in ωB97X-D3(BJ) and def2-TZVP (def2-SVP on C and H past 12 atoms), with core potentials beyond Kr, and with diffuse s and p functions for an anion. Differences of its forces gave the harmonic vibrations. Hirshfeld's charges and spins rest on spherical, spin-restricted Hartree–Fock atoms in their ground configurations, with fractional fillings.", "search": "A neutral's shapes, conformers and spins were searched with the learned potential OrbMol-v2, and then with DFT. Each ion was relaxed in its likely spins, first in def2-SVP, from the neutral's structure, from forms that the potential proposed and, with up to 8 atoms, from stretched and bent ones. It's the lowest form that any start reached, even if its bonds changed. Other isomers weren't searched for, and may lie lower.", "energies": "Differences of single points on those structures, with all electrons and scalar relativity (X2C), in x2c-TZVPPall with diffuse s, p and d functions (on H, x2c-TZVPall with a diffuse s). Each electronic state is the lowest found in ωB97X-D3(BJ), and the other methods start from it. Open shells are unrestricted, and so is a singlet where that was found to lower it. The main method is ωB97M-V, whose VV10 term is added after convergence, and B2GP-PLYP is a double hybrid. Each species has the spin that is lowest in ωB97M-V, unless all three other functionals put another lower. PBE0, and r²SCAN more so, tend to spread a hole or an extra electron too widely, which makes such ions too stable. An anion counts only if it holds its electron, in ωB97M-V and at its own structure, since the energy of one that doesn't depends on the basis.", "shared_terms": "Every method's value includes the same spin–orbit shift, from two-component X2C with Boettger's screening, in a split-valence basis, with 30% exact and 70% non-collinear Slater exchange, whose spin part is scaled where a transition metal's spin would otherwise change. In tests that scaling itself lowered a state by up to 0.14 eV (2% of an ionisation energy), and which states had it isn't recorded. The shift can also miss much of a degenerate level's lowering, which matters most in small radicals of heavy metals. Adiabatic values and thresholds are for 0 K, with the same unscaled zero-point energies. Vertical ones have none. An affinity is positive where the anion lies below the neutral.", "neutrals_whose_search_was_refined_in_PBE0-D3(BJ)_in_dft": ["Ru(OAc)2", "Ru(OAc)", "OAc"]}, "checks_against_measurements": ["On 24 measured vertical ionisation energies of transition metals' compounds (d⁰ and d¹⁰ halides and oxides, metallocenes and two carbonyls), ωB97M-V is off by a mean of 0.22 eV (2.3%), which passes the limit of 5% that was set beforehand, as do its trends. It had no case like this one, so this counts as unchecked.", "On 23 measured adiabatic ionisation energies of transition metals' compounds (small oxides, carbonyls, Cp compounds and three monofluorides), ωB97M-V is off by a mean of 0.22 eV (2.9%), which passes the limit of 5% that was set beforehand, as do its trends. It had no case like this one, so this counts as unchecked.", "On 36 measured adiabatic electron affinities of transition metals' compounds (mostly oxides and carbonyls, with only two halides), ωB97M-V is off by a mean of 0.20 eV (9.8%), which passes the limit of 12% that was set beforehand, as do its trends. It had no case like this one, so this counts as unchecked.", "On 14 measured vertical detachment energies (two thirds of them of metal halides' closed-shell anions), ωB97M-V is off by a mean of 0.13 eV (2.7%), but that is too few to judge. It gave no value for 1 more. Its mean signed error is -2.0%, and its largest is 0.22 eV. Its differences between related molecules are 17% off, and 5 of the 5 that are clearly not zero have the right sign. The other methods' mean errors are PBE0-D3(BJ) 11.1% on 14, r²SCAN-D4 15.0% on 14, B2GP-PLYP-D3(BJ) 5.4% on 14, CCSD(T) 1.2% on 14.", "On 16 measured thresholds of dissociative ionisation (of halomethanes, three hydrides and three carbonyls), ωB97M-V is off by a mean of 0.25 eV (2.1%), which passes the limit of 3% that was set beforehand, as do its trends. It had no case like this one, so this counts as unchecked.", "Vertical affinities and the other thresholds have no check of their own."], "check_of_the_search": "120 of these molecules, of up to 25 atoms, were drawn at random and calculated again from other starts, with twice the search. Of 63 main-group ones, 59 kept their ionisation energies and adiabatic affinity within 0.05 eV (about 0.5% of an ionisation energy), and in 1 a value changed by over 0.2 eV or only one search found the ion. Of 57 with a transition metal, 54 kept their ionisation energies and adiabatic affinity within 0.05 eV (about 0.5% of an ionisation energy), and in none a value changed by over 0.2 eV or only one search found the ion.", "check_in_a_second_code": "Psi4 1.11 repeated ωB97M-V's single points for 56 small molecules drawn at random, from its own first guess and with no search for the electronic state. Of 99 adiabatic ionisation energies and affinities, 88 agree within 0.02 eV (about 0.2% of an ionisation energy, or 1% of an affinity), and 9 differ by over 0.1 eV. In 8 of those Psi4's total energies are the higher, as they would be if it stopped in a higher state. The median difference is 0.3 meV. ", "ionisation": {"vertical_ionisation_energy": {"eV": {"ωB97M-V": 8.23, "PBE0-D3(BJ)": 8.01, "r²SCAN-D4": 7.8, "B2GP-PLYP-D3(BJ)": 8.08}, "agreement": "They agree on its sign, and span 0.43 eV (5% of ωB97M-V's).", "of_which_eV": {"spin–orbit": 0.01}}, "adiabatic_ionisation_energy": {"eV": {"ωB97M-V": 7.98, "PBE0-D3(BJ)": 7.77, "r²SCAN-D4": 7.6, "B2GP-PLYP-D3(BJ)": 7.85}, "agreement": "They agree on its sign, and span 0.38 eV (5% of ωB97M-V's).", "of_which_eV": {"zero-point": -0.02, "spin–orbit": 0.01}}, "the_ion's_relaxation_from_the_neutral's_structure_in_ωB97M-V_eV": -0.23, "the_orbital_that_is_emptied_in_ωB97M-V": {"percent_on": {"Ru 4d": 90, "C 2p": 6}, "rms_radius_Å": 1.3, "without_that_electron_it_is_a": "quartet"}}, "attachment": {"vertical_electron_affinity": {"eV": {"ωB97M-V": 0.98, "PBE0-D3(BJ)": 0.87, "r²SCAN-D4": 0.96, "B2GP-PLYP-D3(BJ)": 1.1}, "agreement": "They agree on its sign, and span 0.23 eV (23% of ωB97M-V's).", "of_which_eV": {"spin–orbit": -0.01}}, "adiabatic_electron_affinity": {"eV": {"ωB97M-V": 1.15, "PBE0-D3(BJ)": 0.95, "r²SCAN-D4": 1.0, "B2GP-PLYP-D3(BJ)": 1.19}, "agreement": "They agree on its sign, and span 0.24 eV (21% of ωB97M-V's).", "of_which_eV": {"zero-point": 0.04, "spin–orbit": 0.0}}, "anion's_vertical_detachment_energy": {"eV": {"ωB97M-V": 1.24, "PBE0-D3(BJ)": 1.07, "r²SCAN-D4": 1.12, "B2GP-PLYP-D3(BJ)": 1.3}, "agreement": "They agree on its sign, and span 0.23 eV (19% of ωB97M-V's).", "of_which_eV": {"spin–orbit": -0.01}}, "the_ion's_relaxation_from_the_neutral's_structure_in_ωB97M-V_eV": -0.12, "the_extra_electron's_orbital_in_the_relaxed_anion_in_ωB97M-V": {"percent_on": {"Ru 4d": 72, "Ru 5s": 24}, "rms_radius_Å": 1.5, "without_that_electron_it_is_a": "triplet"}}, "breaking": {"a_threshold_is": "The least energy that an electron has to bring, for two parts at rest in their lowest forms. An ion can appear later than that, since no barrier or rate of breaking is calculated, and attachment happens only at the molecule's resonances, which aren't calculated either. A negative threshold means that the step gives out energy. To break a bond into neutrals or an ion pair, an electron usually has to excite the molecule first, which can take several eV more than the energy given. Only the breaks that are listed were calculated, and another, such as one within a ligand or the loss of H2 or HX, may need less.", "breaks": [{"parts": [{"species": "Ru(OAc)", "name": "(acetato)ruthenium", "spins": {"Ru(OAc)": "quartet", "Ru(OAc)⁺": "triplet", "Ru(OAc)⁻": "quintet"}, "in_ωB97M-V_eV": {"adiabatic ionisation energy": 7.38, "adiabatic electron affinity": 0.86}}, {"species": "OAc", "name": "the neutral radical of the acetato ligand", "spins": {"OAc": "doublet", "OAc⁺": "singlet", "OAc⁻": "singlet"}, "in_ωB97M-V_eV": {"adiabatic ionisation energy, to OAc⁺ (rearranged)": 7.61, "adiabatic electron affinity": 3.23}, "notes": ["OAc⁺ has 1 stretched or broken C–C bond (2.47 Å) and 1 new C–O contact at a bonding distance (1.56 Å).", "In the search's def2-SVP, the lowest form with the neutral's bonds is a triplet 3.3 eV higher, which may not be a minimum."]}], "thresholds": [{"bond dissociation energy at 0 K": "Ru(OAc)2 → Ru(OAc) + OAc", "eV": {"ωB97M-V": 4.56, "PBE0-D3(BJ)": 4.43, "r²SCAN-D4": 4.47, "B2GP-PLYP-D3(BJ)": 4.49}, "agreement": "They agree on its sign, and span 0.13 eV (3% of ωB97M-V's).", "of_which_eV": {"zero-point": -0.16, "spin–orbit": -0.07}}, {"dissociative ionisation": "e⁻ + Ru(OAc)2 → Ru(OAc)⁺ + OAc + 2 e⁻", "eV": {"ωB97M-V": 11.94, "PBE0-D3(BJ)": 11.75, "r²SCAN-D4": 11.7, "B2GP-PLYP-D3(BJ)": 11.91}, "agreement": "They agree on its sign, and span 0.24 eV (2% of ωB97M-V's).", "of_which_eV": {"zero-point": -0.14, "spin–orbit": -0.02}, "dissociation_energy_of_Ru(OAc)2⁺_into_these_in_ωB97M-V_eV": 3.96}, {"dissociative ionisation": "e⁻ + Ru(OAc)2 → Ru(OAc) + OAc⁺ (rearranged) + 2 e⁻", "eV": {"ωB97M-V": 12.16, "PBE0-D3(BJ)": 12.3, "r²SCAN-D4": 12.49, "B2GP-PLYP-D3(BJ)": 12.11}, "agreement": "They agree on its sign, and span 0.38 eV (3% of ωB97M-V's).", "of_which_eV": {"zero-point": -0.06, "spin–orbit": -0.07}, "dissociation_energy_of_Ru(OAc)2⁺_into_these_in_ωB97M-V_eV": 4.18}, {"dissociative attachment": "e⁻ + Ru(OAc)2 → Ru(OAc)⁻ + OAc", "eV": {"ωB97M-V": 3.7, "PBE0-D3(BJ)": 3.44, "r²SCAN-D4": 3.34, "B2GP-PLYP-D3(BJ)": 3.49}, "agreement": "They agree on its sign, and span 0.36 eV (10% of ωB97M-V's).", "of_which_eV": {"zero-point": -0.17, "spin–orbit": 0.0}, "dissociation_energy_of_Ru(OAc)2⁻_into_these_in_ωB97M-V_eV": 4.85}, {"dissociative attachment": "e⁻ + Ru(OAc)2 → Ru(OAc) + OAc⁻", "eV": {"ωB97M-V": 1.33, "PBE0-D3(BJ)": 1.41, "r²SCAN-D4": 1.61, "B2GP-PLYP-D3(BJ)": 1.33}, "agreement": "They agree on its sign, and span 0.28 eV (21% of ωB97M-V's).", "of_which_eV": {"zero-point": -0.12, "spin–orbit": -0.07}, "dissociation_energy_of_Ru(OAc)2⁻_into_these_in_ωB97M-V_eV": 2.48}, {"ion pair": "e⁻ + Ru(OAc)2 → Ru(OAc)⁺ + OAc⁻ + e⁻", "eV": {"ωB97M-V": 8.71, "PBE0-D3(BJ)": 8.74, "r²SCAN-D4": 8.84, "B2GP-PLYP-D3(BJ)": 8.75}, "agreement": "They agree on its sign, and span 0.13 eV (1% of ωB97M-V's).", "of_which_eV": {"zero-point": -0.11, "spin–orbit": -0.02}}]}], "notes": ["In ωB97M-V the lowest dissociative ionisation here is e⁻ + Ru(OAc)2 → Ru(OAc)⁺ + OAc + 2 e⁻, at 11.94 eV. It's the lowest in the other methods too.", "In ωB97M-V the lowest dissociative attachment here is e⁻ + Ru(OAc)2 → Ru(OAc) + OAc⁻, at 1.33 eV. It's the lowest in the other methods too."]}, "structures": [{"species": "Ru(OAc)2", "spin": "triplet", "⟨S²⟩_in_ωB97M-V": 2.0, "spins_relaxed": ["singlet", "triplet"], "electronic_energies_of_other_low_spins_over_this_one_eV": {"singlet": {"ωB97M-V": 0.34, "PBE0-D3(BJ)": 0.37, "r²SCAN-D4": 0.35, "B2GP-PLYP-D3(BJ)": 0.41, "note": "This is a mixture of spins (⟨S²⟩ is 1.00 in ωB97M-V), so the pure singlet's gap may differ much. It's probably about twice as large."}}, "in_ωB97X-D3(BJ)": {"parts": [{"part": "Ru", "count": 1, "Hirshfeld_charge_e": 0.52, "Hirshfeld_spin": 1.89}, {"part": "OAc", "count": 2, "distances_Å": {"Ru–O": [2.081, 2.081]}, "Hirshfeld_charge_e": -0.26, "Hirshfeld_spin": 0.06}], "angles_degrees": {"O–Ru–O": [63, 117, 180]}, "zero_point_energy_eV": 2.831, "atoms_Å": "Ru 0.000 0.000 0.000; O 0.625 -1.509 1.289; C -0.481 -1.448 1.919; C -0.757 -2.306 3.115; O -1.326 -0.597 1.489; H -1.838 -2.385 3.287; H -0.306 -3.298 2.979; H -0.291 -1.837 3.996; O 1.323 0.592 -1.493; C 0.482 1.449 -1.917; C 0.793 2.358 -3.067; O -0.625 1.508 -1.291; H 1.313 3.247 -2.676; H 1.460 1.854 -3.778; H -0.134 2.683 -3.557"}}, {"species": "Ru(OAc)2⁺", "spin": "quartet", "⟨S²⟩_in_ωB97M-V": 3.76, "spins_relaxed": ["doublet", "quartet", "sextet"], "electronic_energies_of_other_low_spins_over_this_one_eV": {"doublet": {"ωB97M-V": 0.25, "PBE0-D3(BJ)": 0.36, "r²SCAN-D4": 0.33, "B2GP-PLYP-D3(BJ)": 0.35}}, "starts_relaxed": {"by the learned potential": 60, "by DFT": 6}, "in_ωB97X-D3(BJ)": {"parts": [{"part": "Ru", "count": 1, "Hirshfeld_charge_e": 0.9, "Hirshfeld_spin": 2.65}, {"part": "OAc", "count": 2, "distances_Å": {"Ru–O": [1.998, 2.002]}, "Hirshfeld_charge_e": 0.05, "Hirshfeld_spin": 0.18}], "angles_degrees": {"O–Ru–O": [65, 115, 180]}, "zero_point_energy_eV": 2.807, "atoms_Å": "Ru 0.000 0.000 0.000; O 0.628 -1.460 1.211; C -0.471 -1.420 1.888; C -0.742 -2.269 3.064; O -1.289 -0.532 1.436; H -1.823 -2.373 3.220; H -0.247 -3.244 2.948; H -0.304 -1.766 3.943; O 1.289 0.533 -1.431; C 0.472 1.423 -1.886; C 0.775 2.310 -3.025; O -0.627 1.465 -1.211; H 1.306 3.192 -2.625; H 1.441 1.801 -3.734; H -0.154 2.648 -3.503"}}, {"species": "Ru(OAc)2⁻", "spin": "doublet", "⟨S²⟩_in_ωB97M-V": 0.76, "spins_relaxed": ["doublet", "quartet"], "electronic_energies_of_other_low_spins_over_this_one_eV": {"quartet": {"ωB97M-V": 0.15, "PBE0-D3(BJ)": 0.05, "r²SCAN-D4": 0.15, "B2GP-PLYP-D3(BJ)": 0.09}}, "starts_relaxed": {"by the learned potential": 44, "by DFT": 5}, "in_ωB97X-D3(BJ)": {"parts": [{"part": "Ru", "count": 1, "Hirshfeld_charge_e": 0.03, "Hirshfeld_spin": 0.97}, {"part": "OAc", "count": 2, "distances_Å": {"Ru–O": [2.152, 2.152]}, "Hirshfeld_charge_e": -0.51, "Hirshfeld_spin": 0.01}], "angles_degrees": {"O–Ru–O": [61, 119, 180]}, "zero_point_energy_eV": 2.791, "atoms_Å": "Ru 0.000 0.000 0.000; O 0.616 -1.573 1.333; C -0.477 -1.464 1.962; C -0.742 -2.317 3.186; O -1.331 -0.614 1.576; H -1.823 -2.427 3.352; H -0.266 -3.302 3.075; H -0.302 -1.821 4.068; O 1.337 0.620 -1.567; C 0.492 1.484 -1.943; C 0.815 2.420 -3.091; O -0.611 1.579 -1.330; H 1.322 3.314 -2.690; H 1.492 1.931 -3.805; H -0.109 2.743 -3.593"}}], "run_times": ["ωB97X-D3(BJ) relaxations of a neutral species, with its vibrations, and its single points in four functionals and with spin–orbit coupling, and its ions at that structure, its Hartree–Fock orbitals and its dipole in small fields, in PySCF (15 atoms): 2,613 s on 8 vCPUs (AMD EPYC).", "search over the ions' shapes, conformers and spins, with the learned potential OrbMol-v2, 3 runs (7 to 15 atoms): 42 to 133 s each on 4 vCPUs (AMD EPYC).", "ωB97X-D3(BJ) relaxations of a cation, with its vibrations, and its single points in four functionals and with spin–orbit coupling, in PySCF (15 atoms): 1,755 s on 8 vCPUs (AMD EPYC).", "ωB97X-D3(BJ) relaxations of an anion, with its vibrations, and its single points in four functionals and with spin–orbit coupling, in PySCF (15 atoms): 3,609 s on 8 vCPUs (Intel Xeon).", "ωB97X-D3(BJ) relaxations of a neutral species, with its vibrations, and its single points in four functionals and with spin–orbit coupling, and its ions at that structure, its Hartree–Fock orbitals and its dipole in small fields, in PySCF, 2 runs (7 to 8 atoms): 346 to 2,244 s each on 4 vCPUs (AMD EPYC).", "ωB97X-D3(BJ) relaxations of a cation, with its vibrations, and its single points in four functionals and with spin–orbit coupling, in PySCF, 2 runs (7 to 8 atoms): 206 to 1,409 s each on 4 vCPUs (AMD EPYC).", "ωB97X-D3(BJ) relaxations of an anion, with its vibrations, and its single points in four functionals and with spin–orbit coupling, in PySCF, 2 runs (7 to 8 atoms): 265 to 1,925 s each on 4 vCPUs (AMD EPYC)."]}